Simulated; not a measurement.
{"formula": "BaTm2CuO5", "space_group": "Pnma", "property": "the electronic and static permittivities, Born charges and optical vibrations at Γ", "method": {"name": "the dielectric response, starting from the crystal as relaxed in RPBE", "program": "Our DFT code and perhaps", "run_in": "RPBE", "as_run": ["Our DFT code calculated the response to a field by perturbation theory in RPBE, for the relaxed crystal, in its magnetic order and averaged over that order's domains."], "by_quantity": ["birefringence: RPBE, of the electrons alone, at long wavelengths; in size", "refractive index: RPBE, of the electrons alone, at long wavelengths"], "in_general": "Perturbation theory gives the electronic permittivity and, except in most magnets, the Born charges. Where it can't take the ground state's functional, another stands in. Harmonic vibrations give the ions' part. Against measurements, r²SCAN's electronic permittivity was typically 5% off (HSE06's 2%), at worst 31% high or 66% low, and the top frequency 3%. Across 120 crystals, r²SCAN's static permittivity was typically 4% off below 20, and 21% above. Our DFT code gives the electrons' response and force constants. A repeat uses VASP. Our own scripts take slopes where runs give only forces or Berry phases, impose symmetry and sum rules, find the modes, and apply Gonze and Lee's formulas.", "caveats": ["In our tests r²SCAN's ε∞ was 7% above measurement in GaAs, but 29% in Cu₂O, whose band edge has d states.", "Our PAW files hold the 4f electrons of Tm in the core, as those of a trivalent ion, so its 4f moments and levels are left out unless a method treats that shell by name."]}, "caution": "Some of these results are doubtful; see the notes after them.", "values": {"electronic_permittivity": 6.13, "static_permittivity": null, "refractive_index": 2.476, "birefringence": 0.5, "lowest_optical_vibration_at_Γ_in_cm⁻¹": null, "highest_vibration_at_Γ_without_the_longitudinal_shift_in_cm⁻¹": null, "highest_vibration_at_Γ_with_the_longitudinal_shift_in_cm⁻¹": null}, "structure": {"cell": {"a": 12.217, "b": 5.694, "c": 7.251}, "sites": [["Ba", "4c", 0.0959, 0.25, 0.0668], ["Tm", "4c", 0.2141, 0.25, 0.612], ["Tm", "4c", 0.4267, 0.25, 0.8967], ["Cu", "4c", 0.3387, 0.25, 0.2788], ["O", "4c", 0.4007, 0.25, 0.589], ["O", "8d", 0.0694, 0.5032, 0.6562], ["O", "8d", 0.2287, 0.0022, 0.3572]], "relaxed_in": "RPBE", "starting_structure": "a calculated one from the Materials Project"}, "notes_on_the_results": {"notes": ["Our DFT code calculated the response to a field by perturbation theory in RPBE, for the relaxed crystal, in its magnetic order and averaged over that order's domains.", "Electronic permittivity ε∞, with the ions held: 6.47 along a, 7.18 along b and 4.75 along c, with a mean of 6.13. Well below the gap and above the vibrations, the mean gives a refractive index of 2.476, and the birefringence is 0.500. In RPBE, whose gaps are usually too narrow, the least direct gap is only 0.88 eV, so the index and the figures that follow from it may be too large. In our tests r²SCAN's ε∞ was 7% above measurement in GaAs, but 29% in Cu₂O, whose band edge has d states.", "Born charges in e, as means over directions, with their range over an element's sites: Ba +2.83, Tm +3.61 to +4.15, Cu +1.50, O −2.63 to −2.37.", "The run for the vibrations at Γ was stopped at our time limit, so neither they nor the static permittivity are given."], "on_the_method": {"caveats": ["In RPBE, whose gaps are usually too narrow, the least direct gap is only 0.88 eV, so the index and the figures that follow from it may be too large."]}}, "run_times": {"this_calculation": ["Our DFT code, RPBE DFPT Γ-point phonons, permittivity and Born charges with their ground state, unfinished (72 atoms, 32 k-points, spin-polarised): 15 h on 32 vCPUs (Intel Xeon).", "Our DFT code, RPBE DFPT permittivity and Born charges with their ground state (72 atoms, 32 k-points, 144-point k-mesh for the field's response in a reduced basis, spin-polarised): 34 min on 32 vCPUs (AMD EPYC).", "Together these used 498 vCPU-hours."]}}